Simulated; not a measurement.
{"formula": "BaAl2Si2O8", "space_group": "C2/c", "property": "relaxed structure and formation energy", "method": {"name": "r²SCAN", "program": "dft", "known_error": "On oxides and halides in our tests, it missed measured formation enthalpies by 0.07 eV per atom and volumes by 1% on average. Its competing phases and elements may have used any of our builds. Put on one zero, their energies agreed within 0.13 meV per atom in nine of ten, but about one magnetic run in fifty ended in another state."}, "notes": ["A learned potential took the relaxation's first steps, and DFT finished it. No distortion of lower symmetry was looked for, except any that an order of spins or orbitals brings, so the crystal may be unstable against one.", "The hull is built from a list of measured and predicted phases of these elements, in the same method. Most of those were relaxed by a learned potential and then loosely by DFT, which in a few left the potential's cell as it was.", "A label such as Al1 counts that element's sites, in the structure's order.", "The formation energy is relative to bcc Ba, fcc Al, diamond Si and O₂ molecules.", "The gap in r²SCAN is typically 20 to 30% too narrow, by our tests."], "caution": "Some of these results are doubtful; see the notes after them.", "values": {"formation_energy_eV_per_atom": -3.277, "energy_above_hull_meV_per_atom": 0, "cohesive_energy_eV_per_atom": 6.45, "band_gap_eV": 5.53, "gap_is_direct": false, "least_direct_gap_eV": 5.55, "density_g_per_cm3": 3.37, "volume_Å3_per_atom": 14.23, "magnetic_order": "none", "dimensions_of_bonding": 3, "is_polar": false, "nearest_neighbours_Å": {"Si–O": 1.61, "Al–O": 1.73, "Ba–O": 2.65}, "neighbours": {"Ba": "9 O at 2.65 to 3.18 Å [1 more O at 3.45 Å]", "Al1 and Al2": "4 O at 1.73 to 1.76 Å [AlO₄ tetrahedron, angles 100 to 115°]", "Si1 and Si2": "4 O at 1.61 to 1.64 Å [SiO₄ tetrahedron, angles 102 to 114°]", "O1, O2, O3, O6 and O7": "1 Si at 1.61 to 1.63 Å, 1 Al at 1.73 to 1.75 Å (Si–O–Al 133 to 149°) and 1 Ba at 2.65 to 2.95 Å", "O4 and O5": "1 Si at 1.61 to 1.62 Å, 1 Al at 1.73 to 1.75 Å (Si–O–Al 126 to 130°) and 1 Ba at 3.11 to 3.18 Å", "O8": "1 Si at 1.64 Å, 1 Al at 1.76 Å (Si–O–Al 140°) and 2 Ba at 2.83 and 2.87 Å"}, "shortest_distances_of_other_pairs_Å": {"Al–Si": 3.0, "Ba–Si": 3.58, "Ba–Al": 3.64, "Al–Al": 3.89}, "lowest_mixture_of_other_formulas": [{"formula": "BaSi2O5", "space_group": "Pnma", "share_of_atoms": 0.615, "formation_energy_eV_per_atom": -3.175, "structure_is_from": "the Materials Project"}, {"formula": "Al2O3", "space_group": "R-3c", "share_of_atoms": 0.385, "formation_energy_eV_per_atom": -3.308, "structure_is_from": "the Materials Project"}], "energy_above_that_mixture_meV_per_atom": -50}, "measured": ["Measured: density 3.25 g/cm³ (celsian, typical value for natural mineral).", "Measured: density 3.4 g/cm³ (celsian, monoclinic).", "Measured: density 3.39 g/cm³ (monoclinic celsian, 298 K).", "Measured on BaAl2Si2O8 (phase not stated): formation enthalpy -4222.1 kJ/mol (298 K).", "Measured on BaAl2Si2O8 (P21/c): volume 14.31 Å³/atom (diffraction).", "Measured on BaAl2Si2O8 (P21/c): volume 14.35 Å³/atom (diffraction)."], "structure": {"cell": {"a": 13.31, "b": 13.079, "c": 8.657, "beta": 100.89}, "sites": [["Ba", "8f", 0.1856, 0.25, 0.2173], ["Al", "8f", 0.0768, 0.1273, 0.534], ["Al", "8f", 0.1332, 0.4331, 0.8907], ["Si", "8f", 0.0763, 0.3648, 0.5251], ["Si", "8f", 0.1416, 0.0688, 0.9019], ["O", "8f", 0.0467, 0.3712, 0.9891], ["O", "8f", 0.0557, 0.1192, 0.9897], ["O", "8f", 0.1069, 0.25, 0.4762], ["O", "8f", 0.1175, 0.4356, 0.3967], ["O", "8f", 0.1309, 0.054, 0.402], ["O", "8f", 0.1353, 0.3863, 0.7033], ["O", "8f", 0.1395, 0.1137, 0.7275], ["O", "8f", 0.2496, 0.1123, 0.0028]], "relaxed_in": "r²SCAN", "before_relaxation": {"source": "a calculated one from the Materials Project", "space_group": "C2/c", "cell": {"a": 13.296, "b": 13.059, "c": 8.658, "beta": 101.01}, "sites": [["Ba", "8f", 0.1856, 0.25, 0.2181], ["Al", "8f", 0.0766, 0.1274, 0.5342], ["Al", "8f", 0.1332, 0.433, 0.8909], ["Si", "8f", 0.0762, 0.3649, 0.5254], ["Si", "8f", 0.1415, 0.0688, 0.9017], ["O", "8f", 0.0468, 0.3713, 0.9891], ["O", "8f", 0.0557, 0.1196, 0.989], ["O", "8f", 0.1073, 0.2501, 0.4776], ["O", "8f", 0.1173, 0.4357, 0.3973], ["O", "8f", 0.1302, 0.0541, 0.4023], ["O", "8f", 0.1347, 0.3867, 0.7036], ["O", "8f", 0.1392, 0.1131, 0.7273], ["O", "8f", 0.2496, 0.1118, 0.0028]]}}, "notes_on_the_results": {"notes": ["Through its 9 O, Ba shares edges with 1 Ba, 3 Al and 3 Si, and corners with 3 Al and 3 Si. Through its 4 O, Al1 shares an edge with 1 Ba, and corners with 2 Ba and 4 Si. Through its 4 O, Al2 shares edges with 2 Ba, and corners with 1 Ba and 4 Si. Through its 4 O, Si1 shares an edge with 1 Ba, and corners with 2 Ba and 4 Al. Through its 4 O, Si2 shares edges with 2 Ba, and corners with 1 Ba and 4 Al.", "Another structure of this formula, a measured one (COD 9010021) in space group P2_1/c, lies 1 meV per atom below the crystal, which counts as a tie, and has nearly the same volume.", "The relaxed crystal is itself among the listed phases, one from the Materials Project, and the Materials Project or the COD lists a sample in its space group.", "No moments survive from a start with parallel spins.", "The band gap is indirect, from a point near k = (0.53, 0.13, −0.31) to Γ. The least direct gap lies at Γ. Here k is in the reciprocal axes of the conventional cell."]}, "run_times": {"relaxation_and_ground_state": ["The learned potential PET-MAD, first guess at the structure, which DFT may not use (52 atoms): 14 s on 4 vCPUs (Intel Xeon).", "r²SCAN single point, 2 runs (52 atoms): 23 s (60 k-points) and 24 s (18 k-points, spin-polarised) on 16 vCPUs (AMD EPYC).", "r²SCAN relaxation (52 atoms, 18 k-points, 4 steps): 23 s on 16 vCPUs (AMD EPYC).", "r²SCAN single point with band energies, 2 runs (52 atoms, 18 k-points): 32 s (bands at 34 k-points) and 42 s (bands at 59 k-points) on 16 vCPUs (AMD EPYC).", "Together these used 39 vCPU-minutes."]}}